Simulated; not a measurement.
{"formula": "BaGaThN3", "space_group": "P2_1/m", "property": "effective masses", "method": {"name": "r²SCAN without spin–orbit coupling or phonons, as the bare bands' conductivity masses, averaged over each edge's carriers at 300 K", "program": "The DFT code and BoltzTraP2 26.3.1", "known_error": "We have no test on the bands of thorium, whose masses depend strongly on the functional."}, "notes": ["A carrier's mass is the harmonic mean over directions.", "The distance to the next band is the least at one k-point, among the states within 0.1 eV of the edge.", "In reality an actinide's 5f bands are much changed by spin–orbit coupling and by correlation, which are left out, so the figures for any edge that is made of them are only a rough guide.", "Coordinates of k are in the reciprocal axes of the conventional cell.", "The remaining notes are on the crystal's structure and ground state.", "The gap in r²SCAN is typically 20 to 30% too narrow, by our tests.", "With spin–orbit coupling a gap in r²SCAN is usually too narrow, so it needn't be nearer the real one than the gap without."], "values": {"electron_mass_mₑ": 0.36, "electron_masses_by_direction_mₑ": {"along b": 0.27, "at 18° from [101]": 0.32, "at 17° from [10−1]": 0.67}, "electron_density_of_states_mass_mₑ": 0.38, "effective_density_of_conduction_states_at_300_K_per_cm3": 5.8e+18, "conduction_bottom_at": "Γ", "distance_to_the_next_conduction_band_eV": 0.21, "hole_mass_mₑ": 1.1, "hole_masses_by_direction_mₑ": {"along b": 0.66, "at 4° from c": 0.96, "at 4° from the normal to the bc plane": 6.1}, "hole_density_of_states_mass_mₑ": 2.5, "effective_density_of_valence_states_at_300_K_per_cm3": 1e+20, "valence_top_at": "zone-boundary point k = (0.5, 0.5, 0)", "distance_to_the_next_valence_band_eV": 0.0}, "structure": {"cell": {"a": 7.893, "b": 3.659, "c": 7.993, "beta": 100.38}, "sites": [["Ba", "2e", 0.2003, 0.25, 0.1779], ["Ga", "2e", 0.608, 0.25, 0.0873], ["Th", "2e", 0.1662, 0.25, 0.6416], ["N", "2e", 0.4849, 0.25, 0.8506], ["N", "2e", 0.8508, 0.25, 0.1514], ["N", "2e", 0.8683, 0.25, 0.5625]], "relaxed_in": "r²SCAN", "starting_structure": "a calculated one from the Alexandria database"}, "ground_state": {"method": "r²SCAN", "program": "dft", "energy_above_hull_meV_per_atom": 80, "magnetic_order": "none"}, "notes_on_the_results": {"notes": ["Two bands meet at the valence top, to within 5 meV."]}, "run_times": {"this_property": ["r²SCAN single point with band energies, 5 runs (12 atoms, 48 k-points): from 6 s (bands at 72 k-points) to 63 s (bands at 320 k-points) on 16 vCPUs (Intel Xeon), summing to 2.6 min.", "r²SCAN single point with band energies, 2 runs (12 atoms, 48 k-points): 10 s (bands at 1 k-point) and 13 s (bands at 17 k-points) on 4 vCPUs (Intel Xeon).", "BoltzTraP2, band interpolation and Boltzmann transport (12 atoms, 6 bands, 595 irreducible k-points): 24 s on 4 vCPUs (AMD EPYC).", "Together these used 45 vCPU-minutes."]}}